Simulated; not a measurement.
{"formula": "SrV2O(PO4)2", "space_group": "Pnma", "property": "electric field gradients and quadrupole couplings", "method": {"name": "r²SCAN+U (U = 1 eV on V)", "program": "dft", "known_error": "In our tests on 74 crystals, none a known magnet or with a U, 83 quadrupole couplings lay typically 10% from the measured ones, but small ones can be far off, and in four salts with nearly degenerate d orbitals Fe's Mössbauer splittings were mostly 1.6 to 3 times too large."}, "notes": ["The gradients are for atoms at rest. Vzz is the tensor's principal value of largest size. A coupling is the size of eQVzz/h, for the isotope's tabulated quadrupole moment Q (Stone, IAEA, INDC(NDS)-0833, 2021). A site's number counts its element's sites in the structure's order.", "The gradients are those of the magnetic state, whose order, uneven filling of the orbitals or slight distortion can give a site a gradient or an asymmetry that the structure's symmetry forbids. Where it makes a site's atoms differ, the largest is given. An NQR line leaves out the hyperfine field of that order, which would split it.", "The remaining notes are on the crystal's structure and ground state.", "In our tests on oxides, the gap in r²SCAN with a U missed measured ones by 0.5 eV on average, and was about as often too wide as too narrow.", "r²SCAN+U can choose the wrong magnetic order, or give one to a crystal that really has none."], "caution": "Some of these results are doubtful; see the notes after them.", "values": {"sites": {"Sr": {"Vzz_1e21_V_per_m2": 4.25, "asymmetry": 0.09, "isotope": "87Sr", "quadrupole_coupling_size_MHz": 31.3, "highest_NQR_line_MHz": 5.22}, "V1": {"Vzz_1e21_V_per_m2": -7.75, "asymmetry": 0.34, "Vzz_axis": "at 87° to its shortest bond (to O)", "isotope": "51V", "quadrupole_coupling_size_MHz": 9.74, "highest_NQR_line_MHz": 2.06}, "V2": {"Vzz_1e21_V_per_m2": -8.75, "asymmetry": 0.21, "Vzz_axis": "along b (towards a neighbouring O)", "isotope": "51V", "quadrupole_coupling_size_MHz": 11.0, "highest_NQR_line_MHz": 2.35}, "P1": {"Vzz_1e21_V_per_m2": -1.19, "asymmetry": 0.56}, "P2": {"Vzz_1e21_V_per_m2": 1.49, "asymmetry": 0.24}, "O1": {"Vzz_1e21_V_per_m2": 9.87, "asymmetry": 0.34, "isotope": "17O", "quadrupole_coupling_size_MHz": 6.11, "highest_NQR_line_MHz": 1.79}, "O2": {"Vzz_1e21_V_per_m2": -1.55, "asymmetry": 0.09, "isotope": "17O", "quadrupole_coupling_size_MHz": 0.959, "highest_NQR_line_MHz": 0.287}, "O3": {"Vzz_1e21_V_per_m2": 7.79, "asymmetry": 0.49, "isotope": "17O", "quadrupole_coupling_size_MHz": 4.82, "highest_NQR_line_MHz": 1.39}, "O4": {"Vzz_1e21_V_per_m2": 7.85, "asymmetry": 0.42, "isotope": "17O", "quadrupole_coupling_size_MHz": 4.86, "highest_NQR_line_MHz": 1.41}, "O5": {"Vzz_1e21_V_per_m2": 7.8, "asymmetry": 0.89, "isotope": "17O", "quadrupole_coupling_size_MHz": 4.83, "highest_NQR_line_MHz": 1.3}, "O6": {"Vzz_1e21_V_per_m2": 9.12, "asymmetry": 0.31, "isotope": "17O", "quadrupole_coupling_size_MHz": 5.64, "highest_NQR_line_MHz": 1.66}, "O7": {"Vzz_1e21_V_per_m2": 8.88, "asymmetry": 0.08, "isotope": "17O", "quadrupole_coupling_size_MHz": 5.49, "highest_NQR_line_MHz": 1.65}}}, "structure": {"cell": {"a": 14.227, "b": 6.569, "c": 7.538}, "sites": [["Sr", "4c", 0.2189, 0.25, 0.1227], ["V", "4a", 0, 0, 0], ["V", "4c", 0.1169, 0.25, 0.6551], ["P", "4c", 0.3099, 0.25, 0.6111], ["P", "4c", 0.4386, 0.25, 0.1461], ["O", "4c", 0.0126, 0.25, 0.4975], ["O", "4c", 0.0551, 0.25, 0.8759], ["O", "4c", 0.2339, 0.25, 0.4656], ["O", "4c", 0.2508, 0.25, 0.7822], ["O", "4c", 0.4902, 0.25, 0.3283], ["O", "8d", 0.1262, 0.5638, 0.6393], ["O", "8d", 0.1264, 0.5611, 0.1014]], "relaxed_in": "r²SCAN+U (U = 1 eV on V)", "starting_structure": "a measured one from the Crystallography Open Database"}, "ground_state": {"method": "r²SCAN+U", "program": "dft", "energy_above_hull_meV_per_atom": 0, "magnetic_order": "ferromagnetic", "kind_of_order_is_decided_in_this_method": false}, "notes_on_the_results": {"notes": ["By Löwdin's projections, V1's d orbitals hold 3.18 electrons, and dxy + dx²−y² − (dxz + dyz)/2 − dz² is −0.50, with z along the axis of Vzz; V2's d orbitals hold 3.21 electrons, and dxy + dx²−y² − (dxz + dyz)/2 − dz² is −0.67, with z along the axis of Vzz. These counts move charge from anions to cations, so they compare only between sites with like neighbours, and to about 0.03 electron. A positive imbalance makes Vzz more positive, but uneven p orbitals, which aren't counted, often outweigh it.", "Where the asymmetry is near 1, Vzz's sign and axis say little.", "The remaining notes are on the crystal's structure and ground state.", "The magnetic order is undecided, since the lowest states are too close to rank with confidence.", "The electrons with a U may settle in several states, and this is the lowest that a search found in this cell."]}, "run_times": {"this_property": ["r²SCAN+U single point with electric field gradients (56 atoms, 60 k-points, spin-polarised): 91 s on 16 vCPUs (AMD EPYC).", "r²SCAN+U single point (56 atoms, 60 k-points, spin-polarised): 2.2 min on 16 vCPUs (AMD EPYC).", "Together these used 59 vCPU-minutes."]}}